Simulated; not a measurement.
{"material": "I4/mcm Hf₂Si(101) on I4₁md NbAs(001)", "family": "joints between two conductors", "design": {"substrate": "NbAs", "film": "Hf2Si", "fit": 1}, "method": "One abrupt interface between two stoichiometric slabs in vacuum, at 0 K, with the film strained to the substrate. Indices are on the axes of each space group's standard setting. Each crystal was relaxed beforehand in r²SCAN+rVV10 in VASP. The learned potential PET-MAD ranked its faces and endings, and with D3 chose the arrangement, and but for magnetic metals and some other magnets set the film's thinning and inner displacements and each slab's far face, which DFT holds as they are. On earlier builds of our DFT code (PAW, 480 eV, dipole correction), r²SCAN+rVV10 first relaxed up to 6 Å on each side of the interface, and the same atoms of each slab alone, for up to three pairs of endings. The reported pair is the one that then had the highest work of separation less the cost of its two cuts, which is the potential's less what the bare slabs gain in DFT. The (001) of NbAs is cut with its metal outermost. Wherever its bare slab's outer plane isn't yet wholly of As, the method starts that slab again with its outer bilayer slid and turned over, so that each Nb lies over an atom of As in the next bilayer, and each As over one of Nb. The film is then joined to the substrate again. PET-MAD, with D3, tries 48 placings of the two relaxed slabs as rigid bodies, and r²SCAN+rVV10 relaxes the best. That cell ends 0.22 J/m² below the first, so it's reported, and its positions from the learned potential are that placing's. In the reported joined cell, NbAs's outer plane is wholly of As. The other bare slab is the search's own, and may not be its lowest.", "check_against_measurements": {"summary": "The works were compared with published values for 30 pairs. The 6 pairs of solid elements, whose values rest on estimated surface energies, were 0.27 J/m² off (root mean square), but the 24 of a metal on a carbide, nitride or boride, mostly measured as liquid drops and then raised by 28% (the median by which the solid metals' calculated surface energies exceed their liquids' measured surface tensions), were 1.3 J/m² too high on average, and their differences hardly beat predicting none (1.15 against 1.26 J/m²). The work functions of 41 faces, nearly all of elements, were 0.31 eV off, and 0.11 eV too low on average. Works between other compounds, and the distance, are unchecked. About a fifth of the library was added after this comparison: most of its magnets, ordered alloys and semimetals, every crystal of over 24 atoms, and those with Pr, Nd or a noble gas.", "properties": {"work of separation": {"bar": "missed, with an error in a change of 1.18 J/m², against a bar of 0.45 and 1.44 for predicting no change", "least_change_taken_as_resolved": "1.45 J/m²"}, "contact potential": {"bar": "missed, with an error in a change of 0.41 eV, against a bar of 0.30 and 0.82 for predicting no change", "least_change_taken_as_resolved": "0.45 eV"}}}, "warnings": ["Nothing tests how far the two crystals would react in time, or whether this interface could be grown. Other faces, endings or oxygen contents can give very different values."], "caution": "Some of these results are doubtful; see the notes after them.", "substrate": {"formula": "NbAs", "space_group": "I4_1md", "lattice_lengths_A": [3.454, 3.454, 11.718], "face": "(001)", "cells_in_the_ending": 1, "outer_planes_before_relaxing": "Nb, As at 1.0 Å, Nb at 2.9 Å", "on_the_relaxed_bare_face": "each element's outermost atom lies at a depth of 0.0 Å for As and 1.0 Å for Nb", "bare_work_function_eV": 4.47}, "film": {"formula": "Hf2Si", "space_group": "I4/mcm", "lattice_lengths_A": [6.538, 6.538, 5.157], "face": "(101)", "cells_in_the_ending": 1, "outer_planes_before_relaxing": "Hf, Si at 0.4 Å, Hf at 0.8 Å, Hf at 2.0 Å", "on_the_relaxed_bare_face": "each element's outermost atom lies at a depth of 0.0 Å for Hf and 0.2 Å for Si", "note": "The lattice lengths are the unstrained crystal's, and the bare levels the strained film's.", "bare_work_function_eV": 3.5}, "fit": "4 cells of Hf₂Si(101) on 9 of NbAs(001), with [1-1-1] along [010], in 107.3 Å² and 144 atoms; the film is strained by +3.2% and −4.5% in the plane and +0.1% along its normal", "values": {"work_of_separation_J_per_m2": 2.05, "shortest_distance_across_A": 2.5, "contact_potential_eV": -0.96}, "standard_errors": {}, "definitions": {"work_of_separation_J_per_m2": "The energy to part the interface into two relaxed slabs, with the film still strained.", "shortest_distance_across_A": "The shortest distance between an atom of the substrate and one of the film.", "contact_potential_eV": "The film's work function less the substrate's, on the bare faces that join."}, "search": ["the learned potential PET-MAD, with D3's dispersion, relaxed 32 placings, and has a work of separation of 3.98 J/m² for the first joined cell, against its own bare slabs", "NbAs ends, before relaxing and in one cell of its face, in Nb, As at 1.0 Å, Nb at 2.9 Å", "Hf₂Si ends, before relaxing and in one cell of its face, in Hf, Si at 0.4 Å, Hf at 0.8 Å, Hf at 2.0 Å"], "other_endings": [], "bonding": "shortest distance across 2.50 Å (Hf–As, the film's atom first); contacts within 1.17 times their covalent radii and 0.7 Å of both atoms' shortest: Hf–As 14.9 per nm² at 2.50–3.14 Å, Si–As 2.8 per nm² at 2.56–2.59 Å, Hf–Nb 2.8 per nm² at 2.93–3.56 Å", "structure": {"cell_A": [[-10.361, 0.0, 0.0], [-3.454, -10.361, 0.0], [0.0, 0.0, 35.84]], "symbols": "As Nb As Nb As Nb As Nb As Nb As Nb As Nb As Nb As Nb As Nb As Nb As Nb As Nb As Nb As Nb As Nb As Nb As Nb As Nb As Nb As Nb As Nb As Nb As Nb As Nb As Nb As Nb As Nb As Nb As Nb As Nb As Nb As Nb As Nb As Nb As Nb Hf Si Hf Hf Si Hf Hf Si Hf Hf Si Hf Hf Si Hf Hf Si Hf Hf Si Hf Hf Si Hf Hf Si Hf Hf Si Hf Hf Si Hf Hf Si Hf Hf Si Hf Hf Si Hf Hf Si Hf Hf Si Hf Hf Si Hf Hf Si Hf Hf Si Hf Hf Si Hf Hf Si Hf Hf Si Hf Hf Si Hf Hf Si Hf", "substrate_atoms": 72, "positions_from_the_learned_potential_A": [[-8.64, -5.19, 6.72], [-10.36, -6.91, 7.65], [-10.36, -5.19, 9.64], [-8.63, -6.91, 10.62], [-10.36, -6.91, 12.55], [-8.63, -5.18, 13.51], [-5.18, -5.18, 16.28], [-10.36, -3.46, 15.28], [-8.64, -1.73, 6.72], [-10.36, -3.46, 7.65], [-10.36, -1.73, 9.64], [-8.63, -3.46, 10.62], [-10.36, -3.46, 12.55], [-8.63, -1.73, 13.51], [-12.09, -8.64, 16.28], [-3.45, -6.91, 15.28], [-5.18, -5.19, 6.72], [-6.91, -6.91, 7.65], [-6.91, -5.19, 9.64], [-5.18, -6.91, 10.62], [-6.91, -6.91, 12.55], [-5.18, -5.18, 13.51], [-8.63, -1.73, 16.28], [-3.45, -0.0, 15.28], [-5.18, -1.73, 6.72], [-6.91, -3.46, 7.65], [-6.91, -1.73, 9.64], [-5.18, -3.46, 10.62], [-6.91, -3.46, 12.55], [-5.18, -1.73, 13.51], [-5.18, -1.73, 16.28], [-10.36, -6.91, 15.28], [-8.64, -8.64, 6.72], [-6.91, -0.01, 7.65], [-10.36, -8.64, 9.64], [-5.18, -0.01, 10.62], [-6.91, -0.0, 12.55], [-8.63, -8.64, 13.51], [-1.73, -1.73, 16.28], [-6.91, -6.91, 15.28], [-1.73, -5.19, 6.72], [-3.45, -6.91, 7.65], [-3.45, -5.19, 9.64], [-12.09, -6.91, 10.62], [-3.45, -6.91, 12.55], [-12.09, -5.18, 13.51], [-12.09, -5.18, 16.28], [-3.45, -3.46, 15.28], [-1.73, -1.73, 6.72], [-3.45, -3.46, 7.65], [-3.45, -1.73, 9.64], [-1.73, -3.46, 10.62], [-3.45, -3.46, 12.55], [-1.73, -1.73, 13.51], [-8.63, -8.64, 16.28], [-6.91, -3.46, 15.28], [-5.18, -8.64, 6.72], [-3.45, -0.01, 7.65], [-6.91, -8.64, 9.64], [-1.73, -0.01, 10.62], [-3.45, -0.0, 12.55], [-5.18, -8.64, 13.51], [-8.63, -5.18, 16.28], [-10.36, -0.0, 15.28], [-12.09, -8.64, 6.72], [-10.36, -0.01, 7.65], [-3.45, -8.64, 9.64], [-8.63, -0.01, 10.62], [-10.36, -0.0, 12.55], [-12.09, -8.64, 13.51], [-5.18, -8.64, 16.28], [-6.91, -0.0, 15.28], [-2.57, -3.65, 29.12], [-9.49, -8.13, 28.97], [-10.56, -5.67, 28.41], [-2.76, -6.33, 27.26], [-3.95, -3.9, 26.82], [-10.84, -8.3, 26.46], [-10.56, -5.69, 25.2], [-2.77, -4.91, 24.82], [-3.08, -7.65, 24.42], [-10.77, -8.34, 23.17], [-11.93, -5.9, 22.78], [-4.14, -5.12, 22.41], [-2.99, -7.69, 21.12], [-10.73, -6.92, 20.77], [-1.59, -4.49, 20.34], [-4.15, -5.16, 19.2], [-9.55, -7.88, 18.65], [-12.13, -7.05, 18.48], [-6.88, -8.83, 29.12], [-10.35, -2.95, 28.97], [-1.06, -0.49, 28.41], [-3.62, -1.15, 27.26], [-8.27, -9.08, 26.82], [-1.34, -3.12, 26.46], [-1.06, -0.51, 25.2], [-7.08, -10.09, 24.82], [-3.94, -2.47, 24.42], [-1.27, -3.16, 23.17], [-2.43, -0.72, 22.78], [-8.46, -10.3, 22.41], [-3.85, -2.51, 21.12], [-1.23, -1.74, 20.77], [-5.9, -9.67, 20.34], [-8.47, -10.34, 19.2], [-10.41, -2.7, 18.65], [-2.63, -1.87, 18.48], [-7.75, -3.65, 29.12], [-4.31, -8.13, 28.97], [-5.38, -5.67, 28.41], [-7.94, -6.33, 27.26], [-9.13, -3.9, 26.82], [-5.66, -8.3, 26.46], [-5.38, -5.69, 25.2], [-7.95, -4.91, 24.82], [-8.26, -7.65, 24.42], [-5.59, -8.34, 23.17], [-6.75, -5.9, 22.78], [-9.32, -5.12, 22.41], [-8.17, -7.69, 21.12], [-5.55, -6.92, 20.77], [-6.77, -4.49, 20.34], [-9.34, -5.16, 19.2], [-4.37, -7.88, 18.65], [-6.95, -7.05, 18.48], [-12.06, -8.83, 29.12], [-5.17, -2.95, 28.97], [-6.24, -0.49, 28.41], [-8.8, -1.15, 27.26], [-3.09, -9.08, 26.82], [-6.52, -3.12, 26.46], [-6.24, -0.51, 25.2], [-12.27, -10.09, 24.82], [-9.12, -2.47, 24.42], [-6.45, -3.16, 23.17], [-7.61, -0.72, 22.78], [-13.64, -10.3, 22.41], [-9.03, -2.51, 21.12], [-6.41, -1.74, 20.77], [-11.08, -9.67, 20.34], [-13.65, -10.34, 19.2], [-5.23, -2.7, 18.65], [-7.81, -1.87, 18.48]], "relaxed_positions_A": [[-8.64, -5.19, 6.72], [-10.36, -6.91, 7.65], [-10.36, -5.19, 9.64], [-8.63, -6.91, 10.62], [-10.36, -6.91, 12.61], [-8.64, -5.19, 13.55], [-5.35, -5.21, 16.37], [-10.39, -3.63, 15.36], [-8.64, -1.73, 6.72], [-10.36, -3.46, 7.65], [-10.36, -1.73, 9.64], [-8.63, -3.46, 10.62], [-10.37, -3.49, 12.57], [-8.64, -1.73, 13.41], [-12.14, -8.8, 16.42], [-3.48, -6.89, 15.42], [-5.18, -5.19, 6.72], [-6.91, -6.91, 7.65], [-6.91, -5.19, 9.64], [-5.18, -6.91, 10.62], [-6.92, -6.9, 12.54], [-5.18, -5.19, 13.53], [-8.8, -1.66, 16.05], [-3.5, -0.03, 15.35], [-5.18, -1.73, 6.72], [-6.91, -3.46, 7.65], [-6.91, -1.73, 9.64], [-5.18, -3.46, 10.62], [-6.91, -3.48, 12.55], [-5.18, -1.73, 13.52], [-5.24, -1.76, 16.49], [-10.41, -6.89, 15.61], [-8.64, -8.64, 6.72], [-6.91, -0.01, 7.65], [-10.36, -8.64, 9.64], [-5.18, -0.01, 10.62], [-6.91, 0.01, 12.57], [-8.64, -8.65, 13.55], [-1.62, -1.69, 16.02], [-6.92, -6.94, 15.2], [-1.73, -5.19, 6.72], [-3.45, -6.91, 7.65], [-3.45, -5.19, 9.64], [-12.09, -6.91, 10.62], [-3.45, -6.91, 12.59], [-12.08, -5.21, 13.61], [-12.21, -5.07, 16.64], [-3.54, -3.51, 15.41], [-1.73, -1.73, 6.72], [-3.45, -3.46, 7.65], [-3.45, -1.73, 9.64], [-1.73, -3.46, 10.62], [-3.45, -3.49, 12.59], [-1.73, -1.75, 13.41], [-8.59, -8.65, 16.41], [-6.93, -3.41, 15.24], [-5.18, -8.64, 6.72], [-3.45, -0.01, 7.65], [-6.91, -8.64, 9.64], [-1.73, -0.01, 10.62], [-3.46, 0.0, 12.57], [-5.19, -8.63, 13.46], [-8.48, -5.18, 16.41], [-10.43, 0.14, 15.16], [-12.09, -8.64, 6.72], [-10.36, -0.01, 7.65], [-3.45, -8.64, 9.64], [-8.63, -0.01, 10.62], [-10.36, 0.0, 12.52], [-12.08, -8.61, 13.55], [-5.23, -8.65, 16.32], [-6.87, 0.02, 15.34], [-2.47, -3.6, 28.95], [-9.39, -8.08, 28.8], [-10.46, -5.62, 28.23], [-2.66, -6.28, 27.09], [-3.86, -3.85, 26.65], [-10.74, -8.25, 26.29], [-10.46, -5.63, 25.03], [-2.67, -4.86, 24.64], [-2.98, -7.6, 24.24], [-10.67, -8.31, 22.99], [-11.84, -5.86, 22.63], [-4.05, -5.08, 22.23], [-2.92, -7.65, 20.99], [-10.67, -6.87, 20.65], [-1.53, -4.43, 20.24], [-4.01, -5.19, 18.71], [-9.57, -7.87, 18.64], [-12.05, -7.07, 18.34], [-6.79, -8.78, 28.95], [-10.25, -2.9, 28.8], [-0.96, -0.44, 28.23], [-3.53, -1.1, 27.09], [-8.17, -9.03, 26.65], [-1.24, -3.07, 26.29], [-0.97, -0.45, 25.03], [-6.99, -10.04, 24.64], [-3.85, -2.42, 24.24], [-1.18, -3.11, 22.99], [-2.32, -0.66, 22.61], [-8.35, -10.24, 22.23], [-3.75, -2.44, 21.03], [-1.14, -1.67, 20.55], [-5.86, -9.64, 20.17], [-8.43, -10.35, 18.72], [-10.38, -2.73, 18.59], [-2.67, -1.98, 18.27], [-7.65, -3.6, 28.95], [-4.21, -8.08, 28.8], [-5.28, -5.62, 28.23], [-7.84, -6.28, 27.09], [-9.04, -3.85, 26.65], [-5.56, -8.25, 26.29], [-5.28, -5.63, 25.03], [-7.85, -4.86, 24.64], [-8.16, -7.6, 24.24], [-5.49, -8.3, 22.95], [-6.66, -5.86, 22.61], [-9.22, -5.08, 22.24], [-8.08, -7.63, 20.93], [-5.47, -6.85, 20.53], [-6.71, -4.45, 20.25], [-9.3, -5.16, 18.96], [-4.29, -7.88, 18.62], [-6.89, -7.01, 18.13], [-11.97, -8.78, 28.95], [-5.07, -2.9, 28.8], [-6.14, -0.44, 28.23], [-8.71, -1.1, 27.09], [-2.99, -9.03, 26.65], [-6.42, -3.07, 26.29], [-6.15, -0.45, 25.03], [-12.17, -10.04, 24.64], [-9.03, -2.42, 24.24], [-6.35, -3.13, 22.99], [-7.52, -0.68, 22.61], [-13.54, -10.27, 22.21], [-8.95, -2.48, 20.95], [-6.31, -1.67, 20.62], [-11.02, -9.65, 20.19], [-13.5, -10.35, 18.7], [-5.16, -2.83, 18.81], [-7.58, -1.91, 18.26]], "largest_force_eV_per_A": 0.067}, "notes_on_the_results": {"warnings": ["The joined cell has rearranged, moving an atom of Nb in NbAs by 2.3 Å, and another search could end elsewhere.", "Alone, the slab of NbAs has rearranged, moving an atom of Nb by 2.1 Å, much as in the joined cell. Its bare levels are that slab's, and the work is measured against it.", "The new slab is one more start, and not a search of the face's reconstructions, and the second joined cell is one more placing. A lower joined cell would have a higher work, and could have another line-up and dipole. The comparison with measurements had each search's own bare slabs and joined cell, so it doesn't test a work that is found this way."]}, "run_times": ["structure search with the learned potential PET-MAD and D3 (144 atoms): 173 s on 16 vCPUs (Intel Xeon).", "r²SCAN+rVV10 relaxation of a slab in our DFT code, 3 runs (72 to 144 atoms): 136 to 1,603 s each on 16 vCPUs (Intel Xeon).", "r²SCAN+rVV10 single point of a slab in our DFT code, 3 runs (72 to 144 atoms): 103 to 473 s each on 16 vCPUs (Intel Xeon).", "r²SCAN+rVV10 single point of a slab in our DFT code, 2 runs (144 atoms): 341 to 439 s each on 16 vCPUs (AMD EPYC, Intel Xeon).", "r²SCAN+rVV10 single point of a slab in our DFT code, 3 runs (72 atoms): 92 to 205 s each on 8 vCPUs (AMD EPYC).", "r²SCAN+rVV10 relaxation of a slab in our DFT code (72 atoms): 143 s on 8 vCPUs (AMD EPYC).", "search of a film's placings with the learned potential PET-MAD and D3 (144 atoms): 58 s on 16 vCPUs (AMD EPYC).", "r²SCAN+rVV10 relaxation of a slab in our DFT code (144 atoms): 459 s on 16 vCPUs (Intel Xeon)."]}